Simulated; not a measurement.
{"formula": "Y3Pd2Zn", "space_group": "P4/mmm", "property": "plasma frequency and Fermi velocity", "method": {"name": "r²SCAN", "program": "The DFT code and BoltzTraP2 26.3.1", "known_error": "In our tests on 28 metals, its plasma frequencies missed the measured ones by 13% in the median and were mostly too high, most of all in the magnets Fe and FeSn, at 1.7 and 2.6 times the measured."}, "notes": ["BoltzTraP2 interpolated the bands from 371 irreducible k-points. The sums over the Fermi surface are at 300 K, without spin–orbit coupling. The plasma frequency is Drude's, unscreened. All electrons are taken to have one mean free path λ, which isn't calculated. Correlations that make electrons heavier are left out."], "values": {"plasma_frequency_eV": 4.54, "rms_fermi_velocity_1e5_m_per_s": 5.29, "resistivity_times_mean_free_path_1e-16_ohm_m2": 13.2, "lowest_plasma_frequency_eV": 3.22, "highest_plasma_frequency_eV": 5.07, "resistivity_times_mean_free_path_along_best_axis_1e-16_ohm_m2": 10.7, "resistivity_times_mean_free_path_along_worst_axis_1e-16_ohm_m2": 24.2}, "structure": {"cell": {"a": 3.538, "c": 10.43}, "sites": [["Y", "1a", 0, 0, 0], ["Y", "2g", 0, 0, 0.329], ["Pd", "2h", 0.5, 0.5, 0.1659], ["Zn", "1d", 0.5, 0.5, 0.5]], "relaxed_in": "r²SCAN", "starting_structure": "a calculated one from the Alexandria database"}, "ground_state": {"method": "r²SCAN", "program": "dft", "energy_above_hull_meV_per_atom": 20, "magnetic_order": "none"}, "notes_on_the_results": {"notes": ["The plasma frequency is 5.07 eV in the ab plane and 3.22 along c, with a root mean square of 4.54. On their own k-mesh, these sums have 0.61 states per eV and atom at the Fermi level.", "The resistivity times λ is 10.7 × 10⁻¹⁶ Ω m² in the ab plane and 24.2 along c, with a harmonic mean of 13.2."]}, "run_times": {"this_property": ["r²SCAN single point with band energies, 2 runs (6 atoms, 324 k-points): 14 s (bands at 72 k-points) and 15 s (bands at 164 k-points) on 4 vCPUs (AMD EPYC).", "r²SCAN single point with band energies, 3 runs (6 atoms, 324 k-points): from 8 s to 12 s (both of those: bands at 320 k-points) on 16 vCPUs, summing to 29 s.", "BoltzTraP2, band interpolation and Boltzmann transport, 3 runs (6 atoms, 6 bands): from 5 s (72 irreducible k-points) to 7 s (371 irreducible k-points) on 4 vCPUs (AMD EPYC), summing to 18 s.", "Together these used 11 vCPU-minutes."]}}